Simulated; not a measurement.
{"formula": "MoGe2", "space_group": "Pnma", "property": "dilute substitutional solute", "of": {"solute": "S"}, "method": {"name": "r²SCAN supercell, relaxed in a fixed cell and corrected for its strain", "program": "dft", "known_error": "In pure non-magnetic metals, plain r²SCAN missed 22 measured heats of solution by 0.13 eV on average and up to 0.5, 32 changes of volume by 0.6 Å³ and up to 3.8, with transition metals' the worst, and 18 bindings with a vacancy by 0.07 eV and up to 0.2, and all three heats at saturation were 0.3 to 0.7 eV too high; no compound was checked."}, "notes": ["One atom of S took the place of one of Ge or Mo in a supercell of 48 atoms that repeats every 9.4 Å, and the atoms were relaxed in the fixed cell. Each of three unlike sites was calculated.", "An element's sites are numbered in the order in which the structure lists them."], "values": {"replaces": "Ge", "site": ["Ge", "4c", 0.1352, 0.25, 0.4597], "heat_of_solution_from_its_element_eV": 0.39, "chemical_potential_of_the_replaced_atom_for_that_heat_from_its_element_eV": -0.14, "heat_of_solution_at_saturation_eV": 1.78, "change_of_volume_Å3_per_solute_atom": -1.9}, "structure": {"cell": {"a": 6.349, "b": 3.462, "c": 8.575}, "sites": [["Mo", "4c", 0.2498, 0.25, 0.1711], ["Ge", "4c", 0.0632, 0.25, 0.8685], ["Ge", "4c", 0.1352, 0.25, 0.4597]], "relaxed_in": "r²SCAN", "starting_structure": "a measured one from the Crystallography Open Database"}, "ground_state": {"method": "r²SCAN", "program": "dft", "energy_above_hull_meV_per_atom": 0, "magnetic_order": "none"}, "notes_on_the_results": {"notes": ["Its heat of solution on Ge2 is 0.39 eV, counted from orthorhombic S₈ (space group Fddd). That is for the growth of the host that favours the solute most, with a chemical potential, counted from the element at 0 K, of −0.14 eV for Ge, in equilibrium with solid Mo₃Ge from the Materials Project. The heat would be 0.46 eV on Ge1 and 2.88 eV on Mo, in the growth that favours each. So those differences needn't be site preferences. The S prefers the site of Ge2 to that of Mo by 2.76 eV where the host is grown poorest in Ge, and the site of Ge2 to that of Mo by 2.35 eV where it is poorest in Mo. At saturation the heat on Ge2 is 1.78 eV, with chemical potentials, counted from the elements at 0 K, of −1.25 eV for S and 0.00 eV for Ge, in equilibrium with solid MoS₂ from the Materials Project. The higher the heat at saturation, the less dissolves.", "With the S on Ge2, relaxing moves the nearest atoms: 4 Ge by 0.07 Å outwards on average; 4 Mo by 0.08 Å inwards on average. The S ends 0.07 Å off the site, and as nearest neighbours has 4 Mo at 2.52 to 2.57 Å and 4 Ge at 2.57 to 2.80 Å. By the cell's stress and the host's bulk modulus, each atom of S would shrink the crystal by 1.9 Å³, or 12% of a mean atom's volume. This state has no moments, and no run started with one on the solute.", "On Ge1 the S would change the volume by −1.0 Å³, and has 5 Mo at 2.57 to 2.82 Å and 5 Ge at 2.78 to 3.11 Å. On Mo it would change the volume by +10.5 Å³, ends 0.87 Å off the site, and has 6 Ge at 2.30 to 2.71 Å.", "No site between the atoms was calculated. Each cell was relaxed again after the S had been pushed 0.3 Å off its place, so that no symmetry could hold it. That gained no more than 0.02 eV. A lower form may still have been missed. Zero-point motion and the entropy of vibrations are left out."]}, "run_times": {"this_property": ["Choice of a supercell: 4 s on 16 vCPUs (Intel Xeon).", "r²SCAN single point (12 atoms, 864 k-points): 14 s on 16 vCPUs (AMD EPYC).", "r²SCAN single point, 8 runs: from 12 s (12 atoms, 864 k-points) to 2.4 min (48 atoms, 6×6×6 k-mesh) on 16 vCPUs (AMD EPYC), summing to 10 min.", "r²SCAN relaxation in a fixed cell, 9 runs (48 atoms, 3×3×3 k-mesh): from 36 s (5 steps) to 68 s (6 steps) on 16 vCPUs (AMD EPYC), summing to 7.3 min.", "Together these used 4.7 vCPU-hours.", "Its runs, timed or not, include those on the perfect crystal, but not any shared ones behind its elements' energies and its competing phases."]}}